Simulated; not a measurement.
{"formula": "AuBi2Sb2", "space_group": "C2/m", "property": "Mössbauer parameters", "of": {"nucleus": "121Sb"}, "method": {"name": "r²SCAN+rVV10", "program": "dft", "known_error": "In our tests its isomer shifts missed 16 measured ones by 0.5 mm/s on average, and its quadrupole couplings missed 83 measured ones of various elements, three of them Sb's, by 10% in the median."}, "notes": ["The parameters are for atoms at rest. Velocities are for the γ ray of 37.13 keV. The coupling is eQVzz, for the ground level's tabulated quadrupole moment Q of −543 mb (Stone, IAEA, INDC(NDS)-0833, 2021).", "The isomer shift is against InSb, from the density at the nucleus by a straight line that is fitted to the measured shifts of 16 sites. In our tests that line put InSb itself at +0.47 mm/s, and not at zero. How well it ranks similar crystals hasn't been tested.", "Spin–orbit coupling is left out, which can move the gradients at and beside Au, Bi and Sb. In our tests it moved some heavy elements' by next to nothing, and Bi's in Bi₂Se₃ by over half."], "caution": "Some of these results are doubtful; see the notes after them.", "values": {"sites": {"Sb": {"isomer_shift_mm_per_s": -2.34, "quadrupole_coupling_mm_per_s": 2.81, "Vzz_1e21_V_per_m2": -6.4, "asymmetry": 0.18, "Vzz_axis": "along b"}}}, "structure": {"cell": {"a": 12.975, "b": 4.28, "c": 5.213, "beta": 105.15}, "sites": [["Au", "2a", 0, 0, 0], ["Bi", "4i", 0.1903, 0, 0.7932], ["Sb", "4i", 0.4159, 0, 0.6641]], "relaxed_in": "r²SCAN+rVV10", "starting_structure": "a calculated one from the Alexandria database"}, "ground_state": {"method": "r²SCAN+rVV10", "program": "dft", "energy_above_hull_meV_per_atom": 62, "magnetic_order": "none"}, "notes_on_the_results": {"notes": ["At Sb, a coarser mesh of k-points changes the quadrupole coupling by 0.18 mm/s.", "By Löwdin's projections, Sb's valence shell holds 1.81 s and 3.31 p electrons, of which the p orbital along the axis of Vzz holds 1.18 electrons, and the two across it 1.06 each on average. These counts move charge from anions to cations, so they compare only between sites with like neighbours, and to about 0.03 electron. In our tests an imbalance of under 0.2 electron followed the gradient poorly. In a few test crystals an s electron was worth about −19 mm/s of shift, and a p electron +1.", "The remaining notes are on the crystal's structure and ground state.", "The crystal's relaxation began in space group P-1 with 5 atoms in the primitive cell, and ended within 0.03 Å of the higher symmetry of space group C2/m."]}, "run_times": {"this_property": ["r²SCAN+rVV10 single point with electric field gradients, 2 runs (5 atoms): 16 s (1,404 k-points) and 30 s (2,816 k-points) on 16 vCPUs (AMD EPYC).", "r²SCAN+rVV10 single point (5 atoms, 672 k-points): 14 s on 16 vCPUs (AMD EPYC).", "Together these used 16 vCPU-minutes."]}}